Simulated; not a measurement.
{"series": "Exchange of I in RuI3 with a co-reactant, in the gas", "what_changes": "the co-reactant", "about": "These values are gathered from the members' own records, and the series may have further members that aren't given here. A pair of members is compared in the methods that have both. The methods disagree on it if two put it in opposite orders, each by more than any stated margin, and it's otherwise too close to tell if one is within that margin. Signs are counted likewise. A percentage is null where the mean size is within the margin. Agreement between methods doesn't show that they're right.", "quantities": [{"quantity": "the reaction's enthalpy at 298 K, in kJ/mol", "methods_and_checks": ["Single points, in Gaussian bases, on PBE0-D3(BJ) structures, with shared vibrational and spin–orbit terms. CCSD(T) is in a triple-zeta basis, with MP2's correction to quadruple zeta. A member may never have been made. The check that follows covers only the members that are marked as within it. On 30 measured exchange enthalpies (nearly all the mean, per ligand, of replacing all of a centre's halides, methyls or hydrides with HF or water), ωB97M-V is off by a mean of 5 kJ/mol (11%), and passes the marks that were set beforehand."], "members": [{"member": "H2, which leaves H on the centre and gives H–I", "note": "The DFT code warned of RuI3 in CCSD(T) (reference not lowest), so that method's value is less sure.", "ωB97M-V": 49.3, "PBE0-D3(BJ)": 63.0, "r²SCAN-D4": 80.9, "ωB97M(2)": 73.8, "CCSD(T)": 64.2}, {"member": "SiH4, which leaves H on the centre and gives SiH3–I", "note": "The DFT code warned of RuI3 in CCSD(T) (reference not lowest), so that method's value is less sure.", "ωB97M-V": -11.6, "PBE0-D3(BJ)": -1.7, "r²SCAN-D4": 14.7, "ωB97M(2)": 11.6, "CCSD(T)": 2.8}, {"member": "NH3, which leaves NH2 on the centre and gives H–I", "note": "The DFT code warned of RuI3 in CCSD(T) (reference not lowest), so that method's value is less sure.", "ωB97M-V": 67.6, "PBE0-D3(BJ)": 85.1, "r²SCAN-D4": 94.0, "ωB97M(2)": 76.0, "CCSD(T)": 81.2}], "agreement": {"margin": 4.0, "all methods": {"on_each_member's_sign": {"agree": 2, "disagree": 1}, "on_each_pair's_order": {"agree": 2, "disagree": 0, "too_close_to_tell": 1}}, "PBE0-D3(BJ) against ωB97M-V": {"on_each_member's_sign": {"agree": 2, "disagree": 0, "too_close_to_tell": 1}, "on_each_pair's_order": {"agree": 3, "disagree": 0}, "mean_difference": 13.7, "mean_absolute_difference_as_percent_of_the_mean_size": 32.0, "mean_absolute_difference_in_changes_between_members_as_percent_of_their_mean_size": 9.6}, "r²SCAN-D4 against ωB97M-V": {"on_each_member's_sign": {"agree": 2, "disagree": 1}, "on_each_pair's_order": {"agree": 3, "disagree": 0}, "mean_difference": 28.1, "mean_absolute_difference_as_percent_of_the_mean_size": 65.6, "mean_absolute_difference_in_changes_between_members_as_percent_of_their_mean_size": 6.7}, "ωB97M(2) against ωB97M-V": {"on_each_member's_sign": {"agree": 2, "disagree": 1}, "on_each_pair's_order": {"agree": 2, "disagree": 0, "too_close_to_tell": 1}, "mean_difference": 18.7, "mean_absolute_difference_as_percent_of_the_mean_size": 43.7, "mean_absolute_difference_in_changes_between_members_as_percent_of_their_mean_size": 20.3}, "CCSD(T) against ωB97M-V": {"on_each_member's_sign": {"agree": 2, "disagree": 0, "too_close_to_tell": 1}, "on_each_pair's_order": {"agree": 3, "disagree": 0}, "mean_difference": 14.3, "mean_absolute_difference_as_percent_of_the_mean_size": 33.4, "mean_absolute_difference_in_changes_between_members_as_percent_of_their_mean_size": 1.6}}}]}